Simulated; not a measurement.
{"formula": "In7GaP8", "space_group": "F-43m", "property": "lattice thermal conductivity", "of": {"temperature_K": 300}, "method": {"name": "the phonons' Boltzmann equation with three-phonon, four-phonon and isotope scattering, and wave-like tunnelling between branches, on forces from r²SCAN+rVV10", "program": "The DFT code, phono3py 4.13 and FourPhonon 1.3, with our own scripts for the force constants", "known_error": "In our test of r²SCAN near 300 K on 44 crystals that are bonded in three dimensions, it lay typically 13% above single crystals' measured values and 50% above polycrystals', and one in ten was off by a factor of 2."}, "notes": ["The conductivity is the ordered model's. Scattering by disorder is left out, so the disordered alloy's may be several times lower, above all where it mixes unlike masses.", "The conductivity is a mean over directions, for the perfect lattice as it is at 0 K, whether or not that survives to this temperature.", "The force constants were fitted to the forces in 54 randomly displaced supercells, with Born charges found by perturbation theory with r²SCAN.", "The strongest bonds set the cubic forces' share, which says little of a loosely held atom.", "The carriers' medians are weighted by the heat that each mode carries, and that of the free path needn't be the product of the other two. These medians follow whichever modes still carry the heat, so more scattering can raise them.", "Branches are counted from the lowest at each wavevector.", "The phonons' mesh has 343 wavevectors, and a listed mode's share of the heat is that of all its equivalent wavevectors together. The modes nearest Γ also stand for the longer waves that the mesh misses, so their shares, and those of the lowest frequencies, depend on the mesh. The four-phonon rates are sampled at random, so the lifetime and share of a mode that is scattered mostly that way can be far off.", "Tunnelling between branches is in the conductivity, and is left out of the shares of the heat and of the medians. Tunnelling isn't calculated again for any figure in grains, with one isotope or without four-phonon scattering.", "The grains' walls are taken to scatter every phonon.", "This cell is nearly made up of copies of a smaller one, whose branches it folds together, so tunnelling's share isn't settled. In our test, on structures that a learned potential relaxed and with its forces, practically pure MgO, Si and AlN in cells of 16 to 64 atoms got 11 to 25% less conductivity than in their own cells, and up to 22% of it counted as tunnelling, against under 1%.", "Wavevectors q are in the reciprocal axes of the conventional cell."], "caution": "The crystal's structure or ground state is in some doubt; see the notes after the results.", "structure": {"cell": {"a": 11.661}, "sites": [["In", "4a", 0, 0, 0], ["In", "24g", 0.0004, 0.25, 0.25], ["Ga", "4b", 0.5, 0.5, 0.5], ["P", "16e", 0.3804, 0.3804, 0.3804], ["P", "16e", 0.875, 0.875, 0.875]], "relaxed_in": "r²SCAN+rVV10", "starting_structure": "an ordered model of a disordered alloy, made by putting other elements into a structure from the Materials Project or the Crystallography Open Database and relaxing it with the learned potential PET-OMat"}, "values": {"conductivity_W_per_m_K": 43, "isotopically_pure_conductivity_W_per_m_K": 43, "conductivity_in_100_nm_grains_W_per_m_K": 11, "lattice_thermal_diffusivity_mm2_per_s": 28, "isochoric_heat_capacity_MJ_per_m3_K": 1.5, "heat_carriers": {"median_free_path_nm": 480, "median_speed_km_per_s": 2.3, "median_lifetime_ps": 180, "percent_of_heat_capacity_that_carries_half_the_heat": 1.2}, "frequency_below_which_heat_is_carried_cm-1": {"50%": 51, "90%": 85}, "percent_of_heat_by_frequency_cm-1": {"0 to 20": 8, "20 to 40": 26, "40 to 60": 33, "60 to 80": 19, "80 to 100": 8, "100 to 120": 3, "over 120": 2}, "percent_of_heat_by_branch": {"1": 20, "2": 21, "3": 17, "4": 4, "5": 9, "6": 1, "7 to 48": 27}, "modes_that_carry_the_most_heat": [{"branch": 5, "at": "q = (2/7, 2/7, 0)", "equivalent_wavevectors": 12, "frequency_cm-1": 57, "speed_km_per_s": 4.4, "lifetime_ps": 330, "percent_of_heat": 7.7}, {"branch": 3, "at": "q = (1/7, 1/7, 1/7)", "equivalent_wavevectors": 8, "frequency_cm-1": 39, "speed_km_per_s": 5.3, "lifetime_ps": 230, "percent_of_heat": 6.7}, {"branch": 8, "at": "q = (3/7, 1/7, 1/7)", "equivalent_wavevectors": 24, "frequency_cm-1": 66, "speed_km_per_s": 4.4, "lifetime_ps": 150, "percent_of_heat": 6.5}, {"branch": 3, "at": "q = (2/7, 0, 0)", "equivalent_wavevectors": 6, "frequency_cm-1": 38, "speed_km_per_s": 4.6, "lifetime_ps": 370, "percent_of_heat": 5.8}, {"branch": 2, "at": "q = (1/7, 1/7, 1/7)", "equivalent_wavevectors": 8, "frequency_cm-1": 17, "speed_km_per_s": 2.3, "lifetime_ps": 760, "percent_of_heat": 4.1}, {"branch": 1, "at": "q = (1/7, 1/7, 1/7)", "equivalent_wavevectors": 8, "frequency_cm-1": 17, "speed_km_per_s": 2.3, "lifetime_ps": 760, "percent_of_heat": 4.1}, {"branch": 2, "at": "q = (3/7, 3/7, 1/7)", "equivalent_wavevectors": 24, "frequency_cm-1": 48, "speed_km_per_s": 2.7, "lifetime_ps": 250, "percent_of_heat": 3.7}, {"branch": 2, "at": "q = (2/7, 0, 0)", "equivalent_wavevectors": 6, "frequency_cm-1": 24, "speed_km_per_s": 2.8, "lifetime_ps": 430, "percent_of_heat": 2.5}], "heat_capacity_weighted_anharmonic_linewidth_percent_of_frequency": 0.28, "cubic_forces_at_classical_thermal_displacements_percent_of_harmonic": 17, "four_phonon_percent_of_heat_carrying_phonons_scattering": 25, "tunnelling_percent_of_conductivity": null}, "ground_state": {"method": "r²SCAN+rVV10", "program": "dft", "energy_above_hull_meV_per_atom": 14, "magnetic_order": "none"}, "notes_on_the_results": {"notes": ["The conductivity would be 40% higher without four-phonon scattering, and unchanged in the relaxation-time approximation.", "Our own correction for the longest sound waves, which phono3py's mesh samples poorly, gives 14% of the conductivity.", "A separate calculation of its harmonic spectrum, by frozen waves, found no imaginary mode at its own wavevectors.", "The remaining notes are on the crystal's structure and ground state.", "At its size, the gap in r²SCAN+rVV10 is typically 20 to 40% too narrow, by our tests, and can be under half the real one."]}, "run_times": {"this_property": ["Drawing of randomly displaced supercells: 1 s on 4 vCPUs (AMD EPYC).", "r²SCAN+rVV10 single point, 58 runs: from 6 s (48 atoms, 4 k-points) to 36 s (80 atoms, 12 k-points) on 16 vCPUs (AMD EPYC), summing to 14 min.", "r²SCAN DFPT permittivity and Born charges with their ground state (16 atoms, 4×4×4 k-mesh, 6×6×6 k-mesh for the density and further k-points of its own for the field's response): 37 s on 16 vCPUs (AMD EPYC).", "phono3py and FourPhonon, phonon Boltzmann transport with three-phonon scattering and randomly sampled four-phonon processes, after a fit of force constants to given forces (16 atoms, 343 three-phonon q-points): 46 s on 16 vCPUs (AMD EPYC).", "Together these used 4.1 vCPU-hours."]}}